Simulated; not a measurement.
{"formula": "TiB2", "space_group": "P6/mmm", "property": "phonon-limited electrical resistivity", "method": {"name": "Harmonic phonons and their coupling to the electrons by linear response in r²SCAN, without spin–orbit coupling, and then the Boltzmann equation, whose result our own script scales to the converged plasma energy", "program": "dft", "known_error": "In our tests it gave 0.35 to 1.6 times the measured resistivities of 37 compounds, and typically 0.85 times."}, "notes": ["The mesh of phonons stands for a supercell 12 Å wide. The electrons' smearing of 0.4 eV, with which the phonons were calculated, can hide a weak charge-density wave.", "The resistivity that is given without an axis is the inverse of the conductivity's mean over directions, the mean free path is a mean too, and the plasma energy a root mean square.", "In our tests on 20 superconductors, λ in r²SCAN was typically 1.5 times the value inferred from experiment."], "structure": {"cell": {"a": 3.025, "c": 3.222}, "sites": [["Ti", "1a", 0, 0, 0], ["B", "2d", "1/3", "2/3", 0.5]], "relaxed_in": "r²SCAN", "starting_structure": "a measured one from the Crystallography Open Database"}, "values": {"resistivity_300K_microohm_cm": 6.7, "resistivity_by_axis_300K_microohm_cm": {"a": 6.2, "c": 7.9}, "resistivity_rise_300K_percent_per_K": 0.55, "resistivity_77K_microohm_cm": 0.18, "resistivity_of_8nm_wire_along_best_of_three_axes_300K_microohm_cm": 30, "current_weighted_mean_free_path_300K_nm": 38, "drude_lifetime_300K_fs": 52, "electronic_thermal_conductivity_by_wiedemann_franz_300K_W_per_m_K": 110, "plasma_energy_eV": 3.8, "root_mean_square_fermi_speed_1e6_m_per_s": 0.59, "states_of_both_spins_at_fermi_level_per_eV_per_atom": 0.13, "electron_phonon_coupling_lambda": 0.12, "transport_electron_phonon_coupling": 0.13, "phonon_energy_below_which_half_of_the_transport_coupling_lies_meV": 42}, "measured": ["The measured resistivity is 7.4 μΩ cm, at 298 K, by four-point ac impedance, on a 99% dense polycrystal (from a paper on the web site osti.gov).", "A measured resistivity includes scattering by defects, and in a magnet by spins.", "Measured: resistivity 6.7 μΩ cm (single crystal, 298 K, 16.5 and 90 deg orientation to growth axis).", "Measured: resistivity 7 μΩ cm.", "Measured: resistivity 6.5 μΩ cm (single crystal, along c, 293 K).", "Measured: resistivity 9 μΩ cm (298 K).", "Measured: resistivity 6.7 μΩ cm (single crystal, 298 K, 16.5 and 90 deg to growth axis)."], "ground_state": {"method": "r²SCAN", "program": "dft", "energy_above_hull_meV_per_atom": 0, "magnetic_order": "none"}, "notes_on_the_results": {"notes": ["In μΩ cm, the resistivity is 1207 times the transport coupling, λ_tr, over the square of the plasma energy in eV, times 0.67 for how fully 300 K excites the phonons, and times 0.92 for the rest: the current favours the states that scatter least, and the bands change within kT of the Fermi level. The rise with temperature and the value at 77 K are by Ziman's formula, which at 77 K lay 10 to 80% above the full Boltzmann equation in our tests.", "The wire is a square one along the best of three directions at right angles, whose walls scatter every electron diffusely.", "The mean free path isn't scaled to the converged plasma energy, and its convergence with the mesh for the Fermi surface wasn't checked. With an eighth of the points on the mesh for the Fermi surface, the resistivity comes out 10% lower, and changes by up to 12% along single directions, and the wire's differs by 20%. That is usually mostly the coarser mesh's own error, and no error bar. The full mesh's density of states is within 3% of the converged one. The phonons' own mesh wasn't refined."]}, "run_times": {"this_property": ["r²SCAN single point (3 atoms, 448 k-points): 1 s on 4 vCPUs (Intel Xeon 6975P-C).", "r²SCAN relaxation (3 atoms, 12×12×12 k-mesh, 4 steps): 5 s on 4 vCPUs (Intel Xeon 6975P-C).", "r²SCAN relaxation (3 atoms, 10,164 k-points, 4 steps): 7 s on one H100 GPU.", "r²SCAN DFPT electron–phonon coupling with its ground state, Boltzmann resistivity and Eliashberg equations (3 atoms, 12×12×12 k-mesh, 4×4×4 q-mesh, 32×32×32 fine k- and q-mesh): 15 min on 16 vCPUs (Intel Xeon).", "Together these used 4.0 vCPU-hours and 7 s of an H100."]}}